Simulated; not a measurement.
{"formula": "TlSmP2Se6", "space_group": "P2_1", "property": "electronic permittivity and Born charges", "method": {"name": "HSE06 perturbation theory, with the ions held, on the structure from r²SCAN+rVV10", "program": "our DFT code", "known_error": "In our tests of HSE06 on 19 crystals without moments, the electronic permittivity was typically 2% from the measured one, and at worst 35% too low, but no tested crystal had 4f in the core."}, "notes": ["The structure's stability wasn't tested in HSE06.", "The values leave out spin–orbit coupling.", "The remaining notes are on the crystal's structure and ground state.", "Sm is calculated as trivalent, with its 4f electrons held in the core, so their moment and levels are left out. Its PAW file is pslibrary's, regenerated with an added f projector that was set by agreement with VASP.", "Sm's empty 4f level may really lie below the conduction band, and narrow the gap.", "The gap in r²SCAN+rVV10 is typically 20 to 30% too narrow, by our tests.", "The ground state's values with spin–orbit coupling are our DFT code's without it, plus the changes that VASP finds in r²SCAN, since our DFT code can't add it with our PAW files that hold 4f electrons in the core."], "caution": "Some of these results are doubtful; see the notes after them.", "structure": {"cell": {"a": 6.797, "b": 7.61, "c": 10.147, "beta": 90.78}, "sites": [["Tl", "2a", 0.1865, 0, 0.4923], ["Sm", "2a", 0.2876, 0.7809, 0.9979], ["P", "2a", 0.1874, 0.2876, 0.8211], ["P", "2a", 0.3104, 0.5066, 0.6991], ["Se", "2a", 0.0889, 0.6926, 0.2617], ["Se", "2a", 0.0969, 0.7151, 0.7275], ["Se", "2a", 0.1347, 0.4085, 0.0168], ["Se", "2a", 0.3487, 0.411, 0.5035], ["Se", "2a", 0.4242, 0.0887, 0.8231], ["Se", "2a", 0.4275, 0.0887, 0.1805]], "relaxed_in": "r²SCAN+rVV10", "starting_structure": "a calculated one from the Materials Project"}, "values": {"electronic_permittivity": null, "refractive_index": null, "principal_refractive_indices": null, "birefringence": null, "reflectance_below_the_gap": null, "electronic_polarisability_Å3_per_formula_unit": null, "electronic_permittivity_tensor": null, "born_charges_e": null}, "ground_state": {"method": "r²SCAN+rVV10", "program": "our DFT code", "energy_above_hull_meV_per_atom": 0, "magnetic_order_without_4f_moments": "none"}, "notes_on_the_results": {"notes": ["The numbers that follow are only as calculated, and are too unsure to count as results. The response to a field didn't converge with the k-points of our usual mesh, and a run on a finer one gave no result.", "Electronic permittivity ε∞, with the ions held: 6.63 along b, and from 6.83 to 7.06 in the plane of a and c, with a mean of 6.84. Well below the gap and above the vibrations, the mean gives a refractive index of 2.615, and the birefringence is 0.082.", "Born charges in e, as means over directions, with their range over an element's sites: Tl +2.14, Sm +3.62, P +1.60 to +1.93, Se −1.72 to −1.40."]}, "run_times": {"this_property": ["Our DFT code, HSE06 single point (20 atoms, 12 k-points): 3.8 min on 16 vCPUs (Intel Xeon).", "Our DFT code, HSE06 DFPT permittivity and Born charges with their ground state (20 atoms, 12 k-points): 19 min on 32 vCPUs (Intel Xeon).", "Our DFT code, r²SCAN DFPT permittivity and Born charges with their ground state, 2 runs (20 atoms): 3.3 min (12 k-points) and 6.9 min (36 k-points, 4×4×4 k-mesh for the field's response in a reduced basis) on 16 vCPUs (Intel Xeon).", "Our DFT code, HSE06 DFPT permittivity and Born charges with their ground state, unfinished (20 atoms, 36 k-points): 10 h on 32 vCPUs (Intel Xeon).", "Together these used 334 vCPU-hours."]}}